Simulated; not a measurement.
{"formula": "MgZn3Se4", "space_group": "P-43m", "property": "a dopant's or impurity's charge states, levels and formation energy", "of": {"defect": "Ce on Mg's site"}, "series": ["Guests on Mg's site in MgZn3Se4 (P-43m)", "Ce on Mg's site in different crystals"], "results": {"r²SCAN": {"method": {"name": "r²SCAN supercell at one k-point, searched from several starting structures in PBEsol, corrected for its size, and set against HSE06's band edges, with the energies of the states that are stable or nearly so from a larger supercell of 96 atoms", "program": "VASP 6.6.1 for the supercells and the alignment of the band edges, and our DFT code for the host's permittivities, gap in HSE06 and competing phases, with our own scripts for the search, the relaxations and the size correction", "known_error": "Levels of a 4f shell weren't checked against measurement. In r²SCAN, Eu's lay 1.1 and 2.9 eV nearer the valence band, in two crystals, than an empirical model of spectra puts them. Formation energies were checked only for 8 interstitial 3d metals in Si, and were 0.43 eV (16%) from measured ones on average, and mostly too low.", "formation_energies": "They are VASP's, all lowered by 0.09 eV, which is our DFT code's difference from it on single points at a charge of +1, each with its own elements. That is because VASP's PAW files here are lighter."}, "values": {"host_band_gap_in_HSE06_eV": 2.64, "stable_charges": [1, 0], "further_charges_may_be_stable": true, "transition_levels": [{"charges": "+1/0", "above_valence_band_eV": null, "below_conduction_band_eV": null}], "formation_energy_with_fermi_level_at_valence_band_top_eV": {"+2": -1.79, "+1": -1.81, "0": null}, "formation_energy_with_fermi_level_in_mid_gap_eV": -0.49, "growth_for_these_energies": {"chemical_potentials_from_elements_at_0_K_eV": {"Ce": 0.0, "Mg": 0.0}}, "unpaired_electrons": {"+1": 1}}, "bader_charges": {"method": "Bader's partition of r²SCAN's density in our DFT code, on VASP's structures and spins, in units of e. They are usually much smaller than formal charges.", "by_the_cell's_charge": {"+1": {"guest": 1.81, "atom_that_it_replaces": 1.64, "nearest_neighbours": [{"element": "Se", "count": 4, "mean_charge": -0.96, "in_the_perfect_crystal": -1.04}]}}}, "second_code": {"method": "Our DFT code repeated the stable states in r²SCAN as single points on VASP's structures and spins, with its own PAW files and its own energies of the elements. It then searched each for a lower electronic state, with the spin free and the atoms held. The structures, the band edges, any change in a larger supercell and any hydrogen-like estimate are taken from the first calculation, so those aren't checked.", "formation_energy_from_the_elements_in_mid_gap": {"VASP_eV": -0.4, "dft_eV": -0.49, "difference_as_percent": -22.6}, "search_by_charge": {"+1": "It found no state more than 0.05 eV lower."}}}, "HSE06": {"method": {"name": "HSE06 supercell at one k-point, with the atoms relaxed from where r²SCAN left them after a search in PBEsol, and also from where the other hybrid did, and corrected for its size, with r²SCAN's changes of energy in a larger supercell of 96 atoms", "program": "Our DFT code, after the semilocal runs in VASP 6.6.1, with our own scripts for the search, the relaxations and the size correction", "known_error": "Levels of a 4f shell weren't checked against measurement. In r²SCAN, Eu's lay 1.1 and 2.9 eV nearer the valence band, in two crystals, than an empirical model of spectra puts them."}, "values": {"host_band_gap_eV": 2.64, "stable_charges": [1, 0], "further_charges_may_be_stable": true, "transition_levels": [{"charges": "+1/0", "above_valence_band_eV": null, "below_conduction_band_eV": null}]}}, "DD-RSH-CAM": {"method": {"name": "DD-RSH-CAM supercell at one k-point, with the atoms relaxed from where r²SCAN left them after a search in PBEsol, and also from where the other hybrid did, and corrected for its size, with r²SCAN's changes of energy in a larger supercell of 96 atoms", "program": "Our DFT code, after the semilocal runs in VASP 6.6.1, with our own scripts for the search, the relaxations and the size correction", "known_error": "Levels of a 4f shell weren't checked against measurement. In r²SCAN, Eu's lay 1.1 and 2.9 eV nearer the valence band, in two crystals, than an empirical model of spectra puts them."}, "values": {"host_band_gap_eV": 3.37, "stable_charges": [1, 0], "further_charges_may_be_stable": true, "transition_levels": [{"charges": "+1/0", "above_valence_band_eV": null, "below_conduction_band_eV": null}]}}}, "agreement": "The functionals r²SCAN, HSE06 and DD-RSH-CAM agree that this defect can turn positive (a donor level), and that it is stable at a charge of +1 and 0. A level counts here however deep it is, and needn't dope the crystal. Further charges may be stable in each. No level has a value in two of them. Levels that aren't settled in r²SCAN, HSE06 and DD-RSH-CAM are left out of this comparison, and may differ more. These results aren't independent: the hybrids start from r²SCAN's structures and spins, or from each other's, and try no other charge, and r²SCAN takes HSE06's band edges.", "formation_energy_from_the_elements_in_mid_gap": {"about": "The guest comes from its element at 0 K, and any atom that it replaces returns to its own, so no compound limits their chemical potentials. The Fermi level is in the middle of HSE06's gap, and each method has its own lowest charge there. The elements have r²SCAN's structures and magnetic orders in each method, but for weak moments and moves worth under 0.05 eV, and any change that r²SCAN found in a larger supercell is added in each. Unless it's noted otherwise, the r²SCAN and rev-vdW-DF2 values are VASP's, shifted by our DFT code's difference from it on single points in r²SCAN. The HSE06 value comes from the same code and supercells as its levels, with no dispersion forces. The rev-vdW-DF2 value comes from single points in VASP on r²SCAN's structures and spins, at each charge within 0.5 eV of the lowest in r²SCAN. HSE06's and rev-vdW-DF2's formation energies haven't been checked against measurements.", "r²SCAN": {"program": "VASP, shifted towards our DFT code", "charge": 1, "energy_eV": -0.49}, "HSE06": {"no_value": "It isn't settled in this method."}, "rev-vdW-DF2": {"program": "VASP, shifted towards our DFT code", "charge": 1, "energy_eV": 0.2}, "agreement": {"on_the_sign": "they disagree", "spread_eV": 0.69, "spread_as_percent_of_the_mean_size": 200}}, "explaining_quantities": {"about": "These are for the first supercell, and the charges that came out stable, except those whose energy is only an estimate. Each functional relaxes from the last one's structure, and stops once it's predicted to gain under 8 meV more (16 in r²SCAN, after its first step), so distances may be a few hundredths of an Å off its own minimum, or still the last one's. One k-point can split bonds that should be equal, by as much as 6% for a soft centre in a narrow gap, and so a splitting of that size doesn't show a real distortion. A guest's move off its site may be false too. Orbitals are Kohn–Sham ones at the supercell's one k-point, which misses the band edges, and count from that functional's own valence-band top with no correction for the cell's charge, so they aren't transition levels. The nearest atoms needn't all be bonded.", "host_band_edges_on_r²SCAN's_structure_with_the_mean_potentials_aligned": {"r²SCAN": {"valence_band_top_eV": 0.0, "conduction_band_bottom_eV": 2.12}, "HSE06": {"valence_band_top_eV": -0.35, "conduction_band_bottom_eV": 2.29}}, "host_static_permittivity_in_r²SCAN_principal_values": [8.8, 8.8, 8.8], "r²SCAN": {"moments_and_shares": "within VASP's atomic spheres", "nearest_atoms_of_the_replaced_atom_Å": {"Se": [2.54, 2.54, 2.54, 2.54]}, "by_charge": {"+1": {"nearest_atoms_Å": {"Se": [2.8, 2.8, 2.81, 2.81]}, "guest_off_its_site_Å": 0.03, "largest_move_of_a_host_atom_Å": 0.28, "the_cell's_moment_μB": 1, "moment_on_the_guest_μB": 0.96, "highest_filled_orbital": {"eV": 0.65, "percent_on_the_guest": 97}, "lowest_empty_orbital": {"eV": 1.6, "percent_on_the_guest": 100}}}}, "HSE06": {"moments_and_shares": "Hirshfeld's and Voronoi's, in our DFT code", "nearest_atoms_of_the_replaced_atom_Å": {"Se": [2.54, 2.54, 2.54, 2.54]}, "by_charge": {"+1": {"is_settled": false, "nearest_atoms_Å": {"Se": [2.79, 2.79, 2.79, 2.8]}, "guest_off_its_site_Å": 0.03, "largest_move_of_a_host_atom_Å": 0.26, "the_cell's_moment_μB": 1, "moment_on_the_guest_μB": 1.01, "highest_filled_orbital": {"eV": -0.46, "percent_on_the_guest": 8}, "lowest_empty_orbital": {"eV": 3.61, "percent_on_the_guest": 56}}}}, "DD-RSH-CAM": {"moments_and_shares": "Hirshfeld's and Voronoi's, in our DFT code", "nearest_atoms_of_the_replaced_atom_Å": {"Se": [2.53, 2.53, 2.53, 2.53]}, "by_charge": {"+1": {"is_settled": false, "nearest_atoms_Å": {"Se": [2.81, 2.81, 2.82, 2.82]}, "guest_off_its_site_Å": 0.03, "largest_move_of_a_host_atom_Å": 0.3, "the_cell's_moment_μB": 1, "moment_on_the_guest_μB": 1.01, "highest_filled_orbital": {"eV": -0.46, "percent_on_the_guest": 2}, "lowest_empty_orbital": {"eV": 4.27, "percent_on_the_guest": 54}}}}}, "structure": {"host": {"relaxed_in": "r²SCAN", "relaxed_by": "our DFT code", "cell": {"a": 5.738}, "sites": [["Mg", "1a", 0, 0, 0], ["Zn", "3c", 0, 0.5, 0.5], ["Se", "4e", 0.2562, 0.2562, 0.2562]], "starting_structure": "an ordered model of a disordered alloy, made by putting other elements into a structure from the Materials Project or the Crystallography Open Database and relaxing it with the learned potential PET-OMat"}, "defect_in_r²SCAN": {"supercell_vectors_Å": [[-5.738, -5.738, 5.738], [-5.738, 5.738, 5.738], [-5.738, 0.0, -11.475]], "the_16_nearest_atoms_from_the_guest_by_charge_Å": {"+1": [["Se", 1.65, 1.59, 1.61], ["Se", -1.62, 1.6, -1.64], ["Se", -1.59, -1.67, 1.6], ["Se", 1.61, -1.65, -1.62], ["Zn", -2.91, -0.01, 2.91], ["Zn", 0.02, 2.92, 2.93], ["Zn", -2.94, 2.92, -0.01], ["Zn", 2.94, -0.01, -2.94], ["Zn", 0.02, 2.92, -2.95], ["Zn", -2.92, -2.96, -0.05], ["Zn", 2.97, 2.92, -0.02], ["Zn", 2.96, -0.06, 2.93], ["Zn", -2.93, -0.06, -2.96], ["Zn", 2.95, -2.95, 0.02], ["Zn", 0.05, -2.98, 2.92], ["Zn", -0.02, -2.98, -2.95]]}}}, "notes": {"on all the methods": ["Charges from +2 to −2 were calculated, in a supercell of 48 atoms whose images lie 9.9 Å apart. There, at one mean-value k-point, away from Γ, VASP relaxed 64 defect structures with PBEsol, and then, with r²SCAN, the best at each charge that the defect held. A relaxation stops, often at its first step in the second functional, once it is predicted to gain under 4 meV more in the first or 8 meV in the second (16 after its first step), and that gain is counted. One that runs out of steps may have up to 50 meV left. The size correction (after Kumagai and Oba) uses a static permittivity of 8.8. Of the structures in PBEsol, 24 began from random distortions, at charges of +2, +1, 0 and −1. Where PBEsol left other forms near the best there, the lowest few were relaxed in r²SCAN too. Last, six in PBEsol began from the best structure of a nearby charge. That stage found no clearly lower state that is counted.", "The search was cut short on the side of more negative charges, so one that isn't counted may be stable near the conduction band.", "Only the nearest neighbours are listed, so longer bonds may be left out.", "Every value leaves out spin–orbit coupling, which in r²SCAN narrows the host's gap by 0.12 eV (6%).", "The host was relaxed with its symmetry kept. On a coarser k-mesh that both codes took, VASP's gap with the supercell's PAW files differs from our DFT code's in HSE06 by −0.017 eV (−0.7%), and in DD-RSH-CAM by −0.040 eV (−1.2%).", "DD-RSH-CAM's share of exact exchange comes from the electronic permittivity in r²SCAN, and wasn't made self-consistent. Fitted to the screening in the random-phase approximation on r²SCAN's bands, its inverse range is 1.21 Å⁻¹.", "The search can still miss a lower structure. In 91 settled defects of a random sample, twelve further random starting structures at each charge that they held lowered the least energy at some Fermi level by over 0.1 eV in 11, in r²SCAN's first supercell. The median of those falls was 0.4 eV (17% of the gap), and the largest 1.9 eV. Counting unstable charges too, 27 of 424 states fell by over 0.1 eV. This record's values include no such further random structures.", "To scale any error here, 0.1 eV is 3.8% of this crystal's gap in HSE06. The tests and other runs of ours that the methods' notes cite mostly used earlier builds of the programs."], "on r²SCAN": ["Aligned by the mean electrostatic potential, HSE06's valence-band top lies 0.35 eV below r²SCAN's, and its conduction-band bottom 0.17 eV above r²SCAN's, whose gap is 2.12 eV with the supercell's settings. Unless it is said below, a deep level stays put while those edges move, so its depth changes by that edge's shift.", "With r²SCAN, VASP also relaxed the states that are stable or nearly so in a larger supercell, of 96 atoms whose images lie 14.1 Å apart, and corrected them likewise. That changed their energies by −0.05 eV at +2, −0.02 eV at +1, −0.16 eV at 0 and +0.05 eV at −1. The results include those changes, while the structures are the first cell's. Any other charge takes the change of the nearest one that was repeated. Counting from the valence-band top, the first cell alone gave (+1/0) not settled.", "The level (+1/0) isn't given: a further electron may well be held like the one before it, but this method can't show how deeply. It isn't known whether the defect can turn negative.", "At a charge of +1, with one unpaired electron and 97% of the atoms' spin on one Ce, it has 4 Se at 2.81 Å, where Mg had 4 Se at 2.55 Å.", "Where Ce has a partly filled d or f shell, its levels are less sure, since r²SCAN misplaces such a shell. Spin–orbit coupling is left out, though it is strong in the f shell of Ce.", "These further numbers aren't settled. By r²SCAN's own states, at +2, +1, 0, −1 and −2, (+1/0) lies 0.09 eV inside the conduction band.", "These numbers aren't settled, and are only for information. With the Fermi level at the valence-band top, the formation energy came out at 0.80 eV or less at a charge of 0. A bound isn't a run's energy, but that of the next charge with a weakly bound carrier added.", "With the Fermi level at the valence-band top, the formation energy is 3.95 eV at a charge of −1 and 7.46 eV at −2. By these runs those charges are never stable, and in a larger cell the defect may not keep them.", "HSE06 often makes so wide a gap too narrow, by a few tenths of an eV or, in the widest, by over 2 eV, so levels may lie further from one edge or both than is given, and one just inside the true gap may be missed. The edges' error also passes into the formation energies of charged states, and of those with a shallow or localised carrier.", "The formation energies count from the elements at 0 K, and not from a real growth, since a compound that limits that is held out so that predictions can be checked on it. So they don't tell how readily the defect forms, and may be below zero."], "on HSE06": ["Our DFT code then relaxed the perfect cell and six of the defect's structures in HSE06, on the same lattice. The perfect cell's atoms hardly moved. The valence-band top and the gap of 2.64 eV are HSE06's by our DFT code for the crystal's own cell, whose atoms were relaxed likewise, but on a k-mesh and with its symmetry kept. That hardly changed the gap.", "At each structure's end our DFT code searched for a lower electronic state, with the net spin free. The atoms were held in that search, so it can miss a state that is lower only once they have moved. For the states that count it found none more than 0.03 eV lower.", "At a charge of 0 the defect was also relaxed from the structure and spin that it has in DD-RSH-CAM, which gave no clearly lower state that it holds tightly.", "With r²SCAN, VASP also relaxed the states that are stable or nearly so in a larger supercell, of 96 atoms whose images lie 14.1 Å apart, and corrected them likewise. That changed their energies by −0.05 eV at +2, −0.02 eV at +1, −0.16 eV at 0 and +0.05 eV at −1. HSE06 wasn't run in that cell, and its energies at those charges are given the same changes. Any other charge takes the change of the nearest one that was repeated.", "As the Fermi level rises through the gap, the defect's charge goes from +1 to 0. (+1/0) isn't settled: at a charge of 0, a further electron may well be held like the one before it, but this method can't show by how much. It isn't known whether the defect can turn negative.", "Counting from the valence-band top, the study from r²SCAN's energies, in the same gap, has (+1/0) not settled.", "At a charge of +1, with one unpaired electron and 99% of the atoms' spin on one Ce, it has 4 Se at 2.79 Å, where Mg had 4 Se at 2.55 Å.", "The defect's own relaxation in HSE06 gained 0.08 eV at +2, 0.01 eV at +1, 0.13 eV at 0, 0.02 eV at −1 and 0.02 eV at −2.", "Where Ce has a partly filled d or f shell, its levels are less sure, since its starting structures and spins come from semilocal functionals, and a hybrid too can misplace such a shell. Spin–orbit coupling is left out, though it is strong in the f shell of Ce.", "These further numbers aren't settled. By HSE06's own states, at +2, +1, 0, −1 and −2, (+1/0) lies 0.43 eV inside the conduction band.", "HSE06 often makes so wide a gap too narrow, by a few tenths of an eV or, in the widest, by over 2 eV, so levels may lie further from one edge or both than is given, and one just inside the true gap may be missed."], "on DD-RSH-CAM": ["Our DFT code then relaxed the perfect cell and seven of the defect's structures in DD-RSH-CAM, on the same lattice. The perfect cell's atoms moved by up to 0.02 Å, which gained 0.03 eV, and the defect's structures were given the same moves beforehand. The valence-band top and the gap of 3.37 eV are DD-RSH-CAM's by our DFT code for the crystal's own cell, whose atoms were relaxed likewise, but on a k-mesh and with its symmetry kept. That widened the gap by 0.01 eV. DD-RSH-CAM's share of exact exchange falls from 100% at short range to 17% at long range, which is the inverse of the crystal's electronic permittivity, and is half way between at 0.4 Å.", "At each structure's end our DFT code searched for a lower electronic state, with the net spin free. The atoms were held in that search, so it can miss a state that is lower only once they have moved. For the states that count it found none more than 0.03 eV lower.", "At a charge of 0 the defect was also relaxed from the structure and spin that it has in HSE06, which gave no clearly lower state that it holds tightly.", "With r²SCAN, VASP also relaxed the states that are stable or nearly so in a larger supercell, of 96 atoms whose images lie 14.1 Å apart, and corrected them likewise. That changed their energies by −0.05 eV at +2, −0.02 eV at +1, −0.16 eV at 0 and +0.05 eV at −1. DD-RSH-CAM wasn't run in that cell, and its energies at those charges are given the same changes. Any other charge takes the change of the nearest one that was repeated.", "As the Fermi level rises through the gap, the defect's charge goes from +1 to 0. (+1/0) isn't settled: at a charge of 0, a further electron may well be held like the one before it, but this method can't show by how much. It isn't known whether the defect can turn negative.", "Counting from the valence-band top, the study from r²SCAN's energies, in HSE06's gap of 2.6 eV, has (+1/0) not settled.", "At a charge of +1, with one unpaired electron and 99% of the atoms' spin on one Ce, it has 4 Se at 2.82 Å, where Mg had 4 Se at 2.53 Å.", "The defect's own relaxation in DD-RSH-CAM gained 0.13 eV at +2, 0.01 eV at +1, 0.07 eV at 0, 0.04 eV at −1 and 0.06 eV at −2.", "Where Ce has a partly filled d or f shell, its levels are less sure, since its starting structures and spins come from semilocal functionals, and a hybrid too can misplace such a shell. Spin–orbit coupling is left out, though it is strong in the f shell of Ce.", "These further numbers aren't settled. By DD-RSH-CAM's own states, at +2, +1, 0, −1 and −2, (+1/0) lies 0.13 eV inside the conduction band."]}, "run_times": ["HSE06 single point, with a search for lower states, in our DFT code (48 atoms): 113 s on 8 vCPUs (AMD EPYC).", "HSE06 relaxation, with a search for lower states, in our DFT code, 7 runs (48 atoms): 54 to 4,303 s each on 8 vCPUs (AMD EPYC, Intel Xeon).", "HSE06 band edges of the host in our DFT code (8 atoms): 8 s on 16 vCPUs (AMD EPYC).", "HSE06 relaxation of the host's own cell in our DFT code (8 atoms): 14 s on 8 vCPUs (AMD EPYC).", "HSE06 band edges of the host in our DFT code (8 atoms): 13 s on 8 vCPUs (AMD EPYC).", "DD-RSH-CAM single point, with a search for lower states, in our DFT code (48 atoms): 151 s on 8 vCPUs (AMD EPYC).", "DD-RSH-CAM relaxation, with a search for lower states, in our DFT code, 8 runs (48 atoms): 108 to 6,811 s each on 8 vCPUs (AMD EPYC, Intel Xeon).", "DD-RSH-CAM band edges of the host in our DFT code (8 atoms): 13 s on 16 vCPUs (AMD EPYC).", "DD-RSH-CAM relaxation of the host's own cell in our DFT code (8 atoms): 32 s on 8 vCPUs (Intel Xeon).", "DD-RSH-CAM band edges of the host in our DFT code (8 atoms): 18 s on 8 vCPUs (Intel Xeon).", "HSE06 single point of a reference in our DFT code, 2 runs (1 to 2 atoms): 15 to 17 s each on 8 vCPUs (AMD EPYC).", "r²SCAN single point, with a search for lower states, in our DFT code, 2 runs (48 atoms): 40 to 287 s each on 8 vCPUs (AMD EPYC).", "r²SCAN single point of a reference in our DFT code, 2 runs (1 to 2 atoms): 3 to 6 s each on 8 vCPUs (AMD EPYC)."]}